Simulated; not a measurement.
{"formula": "Sc2ZrNiAu2Al3", "space_group": "Amm2", "property": "electric field gradients and quadrupole couplings", "method": {"name": "r²SCAN", "program": "our DFT code", "known_error": "These runs use's own PAW data, which differ from the ground state's."}, "notes": ["The gradients are for atoms at rest. Vzz is the tensor's principal value of largest size. A coupling is the size of eQVzz/h, for the isotope's tabulated quadrupole moment Q (Stone, IAEA, INDC(NDS)-0833, 2021). A site's number counts its element's sites in the structure's order.", "Spin–orbit coupling is left out, which can move the gradients at and beside Au. In our tests it moved some heavy elements' by next to nothing, and Bi's in Bi₂Se₃ by over half."], "caution": "Some of these results are doubtful; see the notes after them.", "structure": {"cell": {"a": 3.89, "b": 11.954, "c": 6.804}, "sites": [["Sc", "4d", 0, 0.1987, 0], ["Zr", "2a", 0, 0, 0.4019], ["Ni", "2a", 0, 0, 0.7998], ["Au", "4e", 0.5, 0.1687, 0.3017], ["Al", "2b", 0.5, 0, 0.0368], ["Al", "4e", 0.5, 0.116, 0.685]], "relaxed_in": "r²SCAN", "starting_structure": "a calculated one from the Open Quantum Materials Database"}, "values": {"sites": {"Sc": {"Vzz_1e21_V_per_m2": -1.71, "asymmetry": 0.62, "isotope": "45Sc", "quadrupole_coupling_size_MHz": 9.1, "highest_NQR_line_MHz": 1.87}, "Zr": {"Vzz_1e21_V_per_m2": 2.42, "asymmetry": 0.99, "isotope": "91Zr", "quadrupole_coupling_size_MHz": 10.3, "highest_NQR_line_MHz": 2.73}, "Ni": {"Vzz_1e21_V_per_m2": -1.79, "asymmetry": 0.49, "isotope": "61Ni", "quadrupole_coupling_size_MHz": 7.03, "highest_NQR_line_MHz": 3.65}, "Au": {"Vzz_1e21_V_per_m2": -11.7, "asymmetry": 0.99, "isotope": "197Au", "quadrupole_coupling_size_MHz": 155, "highest_NQR_line_MHz": 89.3}, "Al1": {"Vzz_1e21_V_per_m2": -0.88, "asymmetry": 0.2, "isotope": "27Al", "quadrupole_coupling_size_MHz": 3.12, "highest_NQR_line_MHz": 0.928}, "Al2": {"Vzz_1e21_V_per_m2": 0.96, "asymmetry": 0.75, "isotope": "27Al", "quadrupole_coupling_size_MHz": 3.42, "highest_NQR_line_MHz": 0.943}}}, "ground_state": {"method": "r²SCAN", "program": "our DFT code", "energy_above_hull_meV_per_atom": 8, "magnetic_order": "none"}, "notes_on_the_results": {"notes": ["By Löwdin's projections in our DFT code, Au's d orbitals hold 9.51 electrons, and dxy + dx²−y² − (dxz + dyz)/2 − dz² is +0.02, with z along the axis of Vzz. These counts move charge from anions to cations, so they compare only between sites with like neighbours, and to about 0.03 electron. A positive imbalance makes Vzz more positive, but uneven p orbitals, which aren't counted, often outweigh it.", "The gradient at Au is less sure than the known error says. Those of linear gold(I) were 11 to 38% too small, and those of square-planar gold(III) up to 1.9 mm/s off, most of all where the measured one is near zero.", "The gradient at Ni is less sure than the known error says. In our repeats of gradients over 0.3 × 10²¹ V/m² that passed our other checks, our DFT code's and VASP's sizes differed by over a quarter at 17 of 48 sites of Ni, against 4% of the sites of most other elements.", "At Sc, Zr, Ni, Al1 and Al2, a coarser mesh of k-points may change the gradient by up to a quarter, or by 0.04 × 10²¹ V/m² where it is small.", "Where the asymmetry is near 1, Vzz's sign and axis say little.", "The remaining notes are on the crystal's structure and ground state.", "Started from a learned potential's guess instead, DFT relaxes the crystal into another form, with space group Amm2 and 17.51 Å³ per atom, which is 4 meV per atom lower."]}, "run_times": {"this_property": ["Our DFT code, r²SCAN single point with electric field gradients (9 atoms, 2,496 k-points): 4.3 min on 4 vCPUs (Intel Xeon).", "Our DFT code, r²SCAN single point with electric field gradients on a coarser k-mesh as a check (9 atoms, 1,152 k-points): 56 s on 4 vCPUs (Intel Xeon).", "Our DFT code, r²SCAN single point (9 atoms, 540 k-points): 44 s on 4 vCPUs (AMD EPYC).", "Together these used 24 vCPU-minutes."]}}